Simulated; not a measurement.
{"material": "amorphous Be₀.₅Si₀.₅O₁.₀₉N₀.₂₇ on Ge", "family": "amorphous insulators on silicon, germanium and other cubic channels", "design": {"channel": "Ge", "host": "Si", "guest": "Be", "share": 0.5, "nitrogen": 0.2}, "what": "one periodic stack of amorphous Be₀.₅Si₀.₅O₁.₀₉N₀.₂₇ and Ge(001), with two interfaces", "formula": "Be35Ge88N22O88Si35", "method": "A stack is periodic, with two abrupt interfaces on Ge(001), and has no native oxide, interlayer, hydrogen or fixed charge. The insulator has just enough extra anions to take the electrons of the faces' cut bonds. The insulator was melted and quenched between the faces by the learned potential PET-MAD, with every mass set to 25 u, under restraints that keep the channel whole, its back bonds free of anions, the anions apart and the film unpolarised. Then r²SCAN relaxed it for up to about eight steps at one k-point, with the channel's inner planes held, and lined up the two sides by the potentials at their atoms. The insulator's edges are medians over 6 cells of the glass alone, which PET-MAD quenched and r²SCAN relaxed. They are from PBE0 with 1/ε∞ of exact exchange, in one snapshot of PET-MAD's zero-point and 300 K vibrations. The channel's edges are HSE06's at r²SCAN's lattice, with the valence edge raised as spin–orbit coupling raises r²SCAN's. The code is our DFT code, but for the channel's lattice and spin–orbit shift and the glass's ε∞, which are VASP's.", "check_against_measurements": {"summary": "This method failed its check, against internal photoemission from one group on 12 channels and photoemission from seven groups on silicon. Between channels, a change in the insulator's conduction edge over the channel's valence edge was 0.68 eV off (root mean square), where 0.5 was allowed and predicting no change gives 0.70. A change of insulator was 0.69 eV off for electrons, against 0.64, and 0.87 for holes, against 0.92. Without silica, both were about twice as far off as predicting no change. Against internal photoemission, the conduction edges of insulators other than silica lay 0.5 eV too low on silicon, on average, and 0.5 eV too high on germanium. Barriers for holes were 0.7 eV too high on average, and Al₂O₃'s and HfO₂'s on silicon 0.9 to 2.3 eV too high. Nine of the alloy channels weren't compared, SiGe among them. The channel's gap, which the barrier for electrons subtracts, is unchecked, as are the density, the permittivity and the bonds.", "properties": {}}, "caveats": ["The potential feels no long-range field, and it sets where the ions near the interface end up, and so the interface's dipole. Melting eight pairs again in r²SCAN moved their mean barriers by up to 0.7 eV, and the standard errors leave that out.", "A stack has a gap if r²SCAN gives it over 0.3 eV at its one k-point. The others are averaged in, and the mean is unsound if they are the majority.", "By our own rule, a cell is partly crystallised if its cations' strongest Bragg peak is over half a perfect crystal's. Glassy ones have 0.15 to 0.4 of it, and some lie between.", "The hybrid's gaps of these glasses can miss those of real films by about 2 eV either way. Silica's is 9.9 eV against a measured 8.9 (Afanas'ev and Stesmans, 2000)."], "this_stack": {"electron_barrier_ev": 3.719, "hole_barrier_ev": 3.065, "r2scan_gap_at_one_k_point_ev": 0.373}, "mean_of_all_stacks": {"electron_barrier_ev": null, "hole_barrier_ev": null, "percent_with_a_gap": 30.0}, "partly_crystallised": false, "strongest_bragg_peak_of_the_cations": 0.157, "mean_atom_of_the_channel_faces": {"bonds_to_insulator_anions": 2.062, "bonds_to_insulator_cations": 0.188, "bonds_along_the_face": 0.0, "share_with_under_four_bonds": 0.125}, "largest_force_left_ev_angstrom": 0.095, "quench_ps": 14.1, "structure_from_learned_potential": {"lattice_angstrom": [[11.361, 0.0, 0.0], [0.0, 11.361, 0.0], [0.0, 0.0, 32.236]], "sites_fractional": [["Ge", 0.0593, 0.0625, 0.448], ["Ge", 0.2663, 0.2676, 0.4345], ["Ge", 0.9717, 0.4902, 0.4453], ["Ge", 0.292, 0.7353, 0.4529], ["Ge", 0.5375, 0.0326, 0.4488], ["Ge", 0.7373, 0.236, 0.435], ["Ge", 0.4838, 0.5156, 0.4533], ["Ge", 0.7265, 0.7136, 0.4431], ["Ge", 0.126, 0.3943, 0.3976], ["Ge", 0.3903, 0.1259, 0.3977], ["Ge", 0.1399, 0.8756, 0.4086], ["Ge", 0.3867, 0.6239, 0.3936], ["Ge", 0.6132, 0.3859, 0.3994], ["Ge", 0.8983, 0.1354, 0.3992], ["Ge", 0.627, 0.8762, 0.4021], ["Ge", 0.8731, 0.6221, 0.3952], ["Ge", 0.0099, 0.2614, 0.3525], ["Ge", 0.2543, 0.9972, 0.3567], ["Ge", 0.0055, 0.7591, 0.3571], ["Ge", 0.2541, 0.505, 0.3518], ["Ge", 0.5056, 0.2522, 0.3524], ["Ge", 0.758, 0.0005, 0.3567], ["Ge", 0.5072, 0.7587, 0.3529], ["Ge", 0.747, 0.4977, 0.3528], ["Ge", 0.125, 0.125, 0.3084], ["Ge", 0.375, 0.375, 0.3084], ["Ge", 0.125, 0.625, 0.3084], ["Ge", 0.375, 0.875, 0.3084], ["Ge", 0.625, 0.125, 0.3084], ["Ge", 0.875, 0.375, 0.3084], ["Ge", 0.625, 0.625, 0.3084], ["Ge", 0.875, 0.875, 0.3084], ["Ge", 0.0, 0.0, 0.2643], ["Ge", 0.25, 0.25, 0.2643], ["Ge", 0.0, 0.5, 0.2643], ["Ge", 0.25, 0.75, 0.2643], ["Ge", 0.5, 0.0, 0.2643], ["Ge", 0.75, 0.25, 0.2643], ["Ge", 0.5, 0.5, 0.2643], ["Ge", 0.75, 0.75, 0.2643], ["Ge", 0.125, 0.375, 0.2203], ["Ge", 0.375, 0.125, 0.2203], ["Ge", 0.125, 0.875, 0.2203], ["Ge", 0.375, 0.625, 0.2203], ["Ge", 0.625, 0.375, 0.2203], ["Ge", 0.875, 0.125, 0.2203], ["Ge", 0.625, 0.875, 0.2203], ["Ge", 0.875, 0.625, 0.2203], ["Ge", 0.0, 0.25, 0.1762], ["Ge", 0.25, 0.0, 0.1762], ["Ge", 0.0, 0.75, 0.1762], ["Ge", 0.25, 0.5, 0.1762], ["Ge", 0.5, 0.25, 0.1762], ["Ge", 0.75, 0.0, 0.1762], ["Ge", 0.5, 0.75, 0.1762], ["Ge", 0.75, 0.5, 0.1762], ["Ge", 0.125, 0.125, 0.1322], ["Ge", 0.375, 0.375, 0.1322], ["Ge", 0.125, 0.625, 0.1322], ["Ge", 0.375, 0.875, 0.1322], ["Ge", 0.625, 0.125, 0.1322], ["Ge", 0.875, 0.375, 0.1322], ["Ge", 0.625, 0.625, 0.1322], ["Ge", 0.875, 0.875, 0.1322], ["Ge", 0.0071, 0.9978, 0.0845], ["Ge", 0.2497, 0.2468, 0.0901], ["Ge", 0.0001, 0.5057, 0.0916], ["Ge", 0.2478, 0.7509, 0.0831], ["Ge", 0.5016, 0.0022, 0.0881], ["Ge", 0.7441, 0.2483, 0.0871], ["Ge", 0.5003, 0.5001, 0.0861], ["Ge", 0.7497, 0.7495, 0.0892], ["Ge", 0.1268, 0.381, 0.0514], ["Ge", 0.3684, 0.1226, 0.0454], ["Ge", 0.1358, 0.8827, 0.0333], ["Ge", 0.3736, 0.615, 0.0384], ["Ge", 0.6228, 0.3749, 0.041], ["Ge", 0.8672, 0.1204, 0.044], ["Ge", 0.6327, 0.8792, 0.0457], ["Ge", 0.8878, 0.6341, 0.0481], ["Ge", 0.9748, 0.2839, 0.0125], ["Ge", 0.2896, 0.0024, 0.9874], ["Ge", 0.9871, 0.7577, 0.9955], ["Ge", 0.257, 0.4582, 0.9957], ["Ge", 0.4707, 0.2597, 0.9993], ["Ge", 0.7825, 0.9663, 0.9982], ["Ge", 0.4853, 0.7758, 0.0039], ["Ge", 0.7661, 0.506, 0.0067], ["N", 0.4067, 0.3389, 0.8019], ["Si", 0.7588, 0.9675, 0.7884], ["Si", 0.0708, 0.58, 0.9264], ["O", 0.8431, 0.4682, 0.5823], ["Be", 0.3261, 0.647, 0.5246], ["N", 0.672, 0.1195, 0.4632], ["O", 0.8044, 0.7568, 0.84], ["O", 0.8888, 0.4316, 0.7405], ["O", 0.7703, 0.4027, 0.5061], ["Si", 0.6926, 0.1782, 0.589], ["Si", 0.499, 0.3343, 0.7582], ["O", 0.1768, 0.6281, 0.891], ["Si", 0.0966, 0.3435, 0.5694], ["Be", 0.312, 0.6744, 0.7661], ["Si", 0.2129, 0.8078, 0.638], ["Si", 0.0658, 0.7005, 0.5098], ["Be", 0.89, 0.866, 0.8437], ["O", 0.7472, 0.1023, 0.7712], ["Be", 0.1305, 0.5093, 0.8626], ["O", 0.677, 0.9549, 0.8302], ["Be", 0.6649, 0.4963, 0.5048], ["O", 0.5721, 0.7496, 0.8594], ["Si", 0.4595, 0.8665, 0.518], ["Be", 0.9301, 0.4359, 0.623], ["O", 0.1559, 0.854, 0.9147], ["Be", 0.8789, 0.5922, 0.6604], ["Be", 0.295, 0.433, 0.7957], ["Si", 0.2664, 0.3986, 0.6322], ["O", 0.6346, 0.5905, 0.4629], ["Si", 0.0978, 0.5956, 0.5964], ["Si", 0.6686, 0.8961, 0.7071], ["Be", 0.3404, 0.2335, 0.5669], ["N", 0.6398, 0.1447, 0.8866], ["N", 0.1814, 0.1646, 0.4666], ["N", 0.9635, 0.9531, 0.5829], ["Si", 0.7758, 0.6516, 0.8081], ["Si", 0.1467, 0.0689, 0.736], ["O", 0.3909, 0.8412, 0.4731], ["Si", 0.523, 0.6911, 0.8181], ["Si", 0.8137, 0.9606, 0.5834], ["Si", 0.1576, 0.1306, 0.5186], ["O", 0.3112, 0.5338, 0.7586], ["Be", 0.8801, 0.7904, 0.9284], ["O", 0.3278, 0.9827, 0.8182], ["O", 0.215, 0.7369, 0.7457], ["Be", 0.3637, 0.2349, 0.8339], ["Be", 0.6718, 0.0526, 0.511], ["Be", 0.5288, 0.3608, 0.6102], ["Si", 0.3654, 0.5119, 0.7101], ["O", 0.3388, 0.7984, 0.66], ["O", 0.5467, 0.7561, 0.9496], ["O", 0.1186, 0.0244, 0.7846], ["O", 0.5378, 0.8336, 0.7042], ["O", 0.7064, 0.0161, 0.954], ["N", 0.7563, 0.8671, 0.7486], ["N", 0.1674, 0.2671, 0.9015], ["Si", 0.4688, 0.7472, 0.6714], ["Be", 0.0622, 0.2451, 0.6475], ["O", 0.1981, 0.9486, 0.7164], ["Si", 0.6763, 0.1542, 0.7312], ["N", 0.8801, 0.8621, 0.9764], ["Be", 0.463, 0.7347, 0.5778], ["Si", 0.85, 0.3673, 0.5447], ["O", 0.9964, 0.5655, 0.63], ["Be", 0.8896, 0.5632, 0.7375], ["O", 0.6812, 0.5917, 0.9746], ["O", 0.7384, 0.2479, 0.9567], ["Si", 0.8298, 0.3371, 0.9337], ["O", 0.8832, 0.6561, 0.7023], ["Si", 0.6587, 0.1416, 0.9372], ["Si", 0.7172, 0.5386, 0.5909], ["O", 0.0017, 0.8284, 0.509], ["O", 0.9413, 0.8792, 0.8879], ["O", 0.1865, 0.702, 0.6064], ["O", 0.751, 0.7554, 0.915], ["N", 0.0205, 0.0671, 0.5044], ["O", 0.5508, 0.2054, 0.7477], ["Si", 0.451, 0.848, 0.9264], ["Be", 0.623, 0.5212, 0.7954], ["Be", 0.3216, 0.8494, 0.814], ["Si", 0.862, 0.3492, 0.7015], ["N", 0.2321, 0.1823, 0.7315], ["Si", 0.0555, 0.2025, 0.9274], ["O", 0.4115, 0.1608, 0.6696], ["Be", 0.4906, 0.4191, 0.8326], ["O", 0.408, 0.7484, 0.795], ["Si", 0.3102, 0.98, 0.5761], ["Be", 0.6182, 0.0216, 0.8652], ["N", 0.5424, 0.7349, 0.6255], ["Be", 0.4874, 0.1168, 0.5411], ["Si", 0.3, 0.2295, 0.9217], ["O", 0.8839, 0.3984, 0.979], ["O", 0.7733, 0.4327, 0.9053], ["Si", 0.2065, 0.052, 0.8234], ["O", 0.0028, 0.8377, 0.744], ["O", 0.5369, 0.4347, 0.4987], ["O", 0.5852, 0.2307, 0.6176], ["O", 0.4276, 0.3836, 0.7163], ["O", 0.5842, 0.3731, 0.8619], ["O", 0.0358, 0.6213, 0.47], ["Si", 0.2884, 0.2045, 0.6857], ["N", 0.4066, 0.2151, 0.8834], ["O", 0.2109, 0.7171, 0.5066], ["Be", 0.8767, 0.7644, 0.7366], ["O", 0.1189, 0.0182, 0.8603], ["O", 0.6881, 0.5911, 0.5452], ["Be", 0.0619, 0.0026, 0.615], ["O", 0.6405, 0.6699, 0.7866], ["O", 0.0788, 0.234, 0.9762], ["N", 0.3875, 0.3737, 0.6017], ["O", 0.7512, 0.2576, 0.7085], ["N", 0.3934, 0.8836, 0.9751], ["O", 0.7354, 0.8415, 0.6663], ["O", 0.0364, 0.0591, 0.9305], ["O", 0.531, 0.1644, 0.9615], ["Be", 0.6737, 0.7166, 0.5243], ["O", 0.7634, 0.6392, 0.6253], ["O", 0.8007, 0.2569, 0.5719], ["O", 0.4969, 0.5518, 0.8234], ["O", 0.0374, 0.6308, 0.5524], ["O", 0.8483, 0.4427, 0.6625], ["O", 0.9998, 0.0634, 0.7288], ["O", 0.7609, 0.7644, 0.4922], ["Be", 0.3452, 0.4923, 0.5773], ["N", 0.9822, 0.6832, 0.9453], ["O", 0.7384, 0.8388, 0.5873], ["O", 0.1963, 0.4273, 0.832], ["O", 0.2317, 0.1936, 0.8261], ["O", 0.3618, 0.7637, 0.9014], ["O", 0.2806, 0.499, 0.6698], ["N", 0.3823, 0.8567, 0.5632], ["Si", 0.6867, 0.767, 0.6271], ["O", 0.342, 0.3271, 0.9644], ["N", 0.3064, 0.0888, 0.9406], ["O", 0.3825, 0.6135, 0.5654], ["O", 0.2255, 0.0142, 0.5365], ["Be", 0.7033, 0.4397, 0.866], ["O", 0.7543, 0.0641, 0.6113], ["O", 0.0112, 0.3264, 0.6109], ["O", 0.6281, 0.1313, 0.5482], ["N", 0.2041, 0.2803, 0.6529], ["O", 0.9677, 0.2605, 0.6871], ["O", 0.6179, 0.4571, 0.608], ["Si", 0.228, 0.7626, 0.8846], ["O", 0.8062, 0.9832, 0.5312], ["N", 0.1831, 0.4671, 0.5892], ["Si", 0.1308, 0.8224, 0.7208], ["Be", 0.9874, 0.9635, 0.7675], ["O", 0.8791, 0.6499, 0.7754], ["O", 0.424, 0.2332, 0.5268], ["O", 0.9911, 0.3647, 0.5346], ["O", 0.2027, 0.9386, 0.6136], ["O", 0.1533, 0.5233, 0.9631], ["O", 0.549, 0.7605, 0.5326], ["Be", 0.4623, 0.1514, 0.6263], ["O", 0.1088, 0.7923, 0.672], ["O", 0.3643, 0.3656, 0.4615], ["Be", 0.6709, 0.6928, 0.9448], ["O", 0.6523, 0.0395, 0.7018], ["Be", 0.6995, 0.772, 0.8722], ["O", 0.027, 0.4878, 0.8918], ["Be", 0.446, 0.3332, 0.4986], ["Be", 0.179, 0.2999, 0.8523], ["Si", 0.9581, 0.9527, 0.5295], ["O", 0.8977, 0.9527, 0.8063], ["Be", 0.9774, 0.1248, 0.6874], ["O", 0.7365, 0.5261, 0.8288], ["Be", 0.5491, 0.2496, 0.8774], ["O", 0.9309, 0.2574, 0.913], ["O", 0.6058, 0.4229, 0.7664], ["Si", 0.0615, 0.9525, 0.8989], ["N", 0.5261, 0.996, 0.5047], ["O", 0.0429, 0.0986, 0.6471], ["Be", 0.4247, 0.0798, 0.9091], ["O", 0.3756, 0.6084, 0.4822], ["N", 0.3961, 0.0986, 0.5863], ["N", 0.1876, 0.2379, 0.5539], ["O", 0.4951, 0.9612, 0.8994], ["O", 0.4453, 0.6277, 0.701], ["O", 0.2198, 0.7889, 0.8366]]}, "structure_after_r2scan": {"lattice_angstrom": [[11.361, 0.0, 0.0], [0.0, 11.361, 0.0], [0.0, 0.0, 32.236]], "sites_fractional": [["Ge", 0.0465, 0.0602, 0.4463], ["Ge", 0.255, 0.2626, 0.4322], ["Ge", 0.9623, 0.4817, 0.449], ["Ge", 0.2786, 0.7315, 0.4525], ["Ge", 0.5262, 0.0278, 0.4464], ["Ge", 0.7264, 0.2346, 0.4355], ["Ge", 0.4676, 0.5175, 0.4531], ["Ge", 0.7193, 0.7079, 0.4421], ["Ge", 0.1172, 0.3955, 0.3983], ["Ge", 0.3824, 0.1237, 0.3966], ["Ge", 0.1287, 0.8739, 0.4055], ["Ge", 0.3774, 0.6224, 0.3911], ["Ge", 0.6085, 0.3852, 0.397], ["Ge", 0.8889, 0.1353, 0.3966], ["Ge", 0.6222, 0.8725, 0.402], ["Ge", 0.8702, 0.6132, 0.3965], ["Ge", 0.008, 0.2607, 0.3523], ["Ge", 0.2506, 0.9943, 0.3557], ["Ge", 0.998, 0.7514, 0.3567], ["Ge", 0.2477, 0.4979, 0.3511], ["Ge", 0.5012, 0.2485, 0.3521], ["Ge", 0.7523, 0.9975, 0.3561], ["Ge", 0.5047, 0.7564, 0.3525], ["Ge", 0.7445, 0.4974, 0.3521], ["Ge", 0.125, 0.125, 0.3084], ["Ge", 0.375, 0.375, 0.3084], ["Ge", 0.125, 0.625, 0.3084], ["Ge", 0.375, 0.875, 0.3084], ["Ge", 0.625, 0.125, 0.3084], ["Ge", 0.875, 0.375, 0.3084], ["Ge", 0.625, 0.625, 0.3084], ["Ge", 0.875, 0.875, 0.3084], ["Ge", 0.0, 0.0, 0.2643], ["Ge", 0.25, 0.25, 0.2643], ["Ge", 0.0, 0.5, 0.2643], ["Ge", 0.25, 0.75, 0.2643], ["Ge", 0.5, 0.0, 0.2643], ["Ge", 0.75, 0.25, 0.2643], ["Ge", 0.5, 0.5, 0.2643], ["Ge", 0.75, 0.75, 0.2643], ["Ge", 0.125, 0.375, 0.2203], ["Ge", 0.375, 0.125, 0.2203], ["Ge", 0.125, 0.875, 0.2203], ["Ge", 0.375, 0.625, 0.2203], ["Ge", 0.625, 0.375, 0.2203], ["Ge", 0.875, 0.125, 0.2203], ["Ge", 0.625, 0.875, 0.2203], ["Ge", 0.875, 0.625, 0.2203], ["Ge", 0.0, 0.25, 0.1762], ["Ge", 0.25, 0.0, 0.1762], ["Ge", 0.0, 0.75, 0.1762], ["Ge", 0.25, 0.5, 0.1762], ["Ge", 0.5, 0.25, 0.1762], ["Ge", 0.75, 0.0, 0.1762], ["Ge", 0.5, 0.75, 0.1762], ["Ge", 0.75, 0.5, 0.1762], ["Ge", 0.125, 0.125, 0.1322], ["Ge", 0.375, 0.375, 0.1322], ["Ge", 0.125, 0.625, 0.1322], ["Ge", 0.375, 0.875, 0.1322], ["Ge", 0.625, 0.125, 0.1322], ["Ge", 0.875, 0.375, 0.1322], ["Ge", 0.625, 0.625, 0.1322], ["Ge", 0.875, 0.875, 0.1322], ["Ge", 0.0066, 0.9983, 0.0842], ["Ge", 0.25, 0.2453, 0.09], ["Ge", 0.0012, 0.5056, 0.0913], ["Ge", 0.2479, 0.75, 0.0828], ["Ge", 0.5024, 0.0008, 0.0878], ["Ge", 0.7437, 0.2473, 0.0868], ["Ge", 0.5013, 0.4996, 0.0862], ["Ge", 0.7505, 0.7479, 0.089], ["Ge", 0.1262, 0.3786, 0.0509], ["Ge", 0.3687, 0.1212, 0.0446], ["Ge", 0.1347, 0.8817, 0.0325], ["Ge", 0.3744, 0.6125, 0.0376], ["Ge", 0.6231, 0.3754, 0.0403], ["Ge", 0.8656, 0.1196, 0.0428], ["Ge", 0.6325, 0.8764, 0.0446], ["Ge", 0.8889, 0.6334, 0.047], ["Ge", 0.9745, 0.2832, 0.0115], ["Ge", 0.2906, 0.0017, 0.9868], ["Ge", 0.9849, 0.7588, 0.9947], ["Ge", 0.2547, 0.4546, 0.9954], ["Ge", 0.4712, 0.2589, 0.9994], ["Ge", 0.7802, 0.965, 0.9971], ["Ge", 0.4831, 0.7743, 0.0028], ["Ge", 0.7664, 0.505, 0.0059], ["N", 0.3989, 0.3346, 0.7999], ["Si", 0.7457, 0.9618, 0.7872], ["Si", 0.0686, 0.5785, 0.9266], ["O", 0.8261, 0.4624, 0.5806], ["Be", 0.3093, 0.6525, 0.5251], ["N", 0.6623, 0.1133, 0.4601], ["O", 0.7971, 0.7519, 0.8386], ["O", 0.8728, 0.4276, 0.7383], ["O", 0.7517, 0.394, 0.505], ["Si", 0.6751, 0.1731, 0.5865], ["Si", 0.4882, 0.3318, 0.7558], ["O", 0.1755, 0.6267, 0.8914], ["Si", 0.0805, 0.339, 0.5678], ["Be", 0.3009, 0.6695, 0.765], ["Si", 0.1978, 0.803, 0.6363], ["Si", 0.0505, 0.7003, 0.5087], ["Be", 0.8805, 0.8639, 0.8425], ["O", 0.7291, 0.0963, 0.7701], ["Be", 0.1314, 0.5068, 0.8635], ["O", 0.6683, 0.948, 0.8301], ["Be", 0.6493, 0.4916, 0.5038], ["O", 0.5651, 0.7423, 0.8587], ["Si", 0.4477, 0.8632, 0.5155], ["Be", 0.9138, 0.43, 0.6214], ["O", 0.1498, 0.8546, 0.9137], ["Be", 0.8631, 0.5865, 0.6587], ["Be", 0.2884, 0.4295, 0.7945], ["Si", 0.2513, 0.3934, 0.6299], ["O", 0.6212, 0.5869, 0.4602], ["Si", 0.0816, 0.5909, 0.5947], ["Si", 0.655, 0.8914, 0.7054], ["Be", 0.3239, 0.2309, 0.5641], ["N", 0.637, 0.1404, 0.8859], ["N", 0.1686, 0.1595, 0.4642], ["N", 0.9461, 0.95, 0.5809], ["Si", 0.7648, 0.6477, 0.8067], ["Si", 0.1346, 0.0631, 0.735], ["O", 0.3814, 0.8373, 0.4699], ["Si", 0.5127, 0.6856, 0.8175], ["Si", 0.7964, 0.9542, 0.5812], ["Si", 0.1425, 0.1273, 0.5165], ["O", 0.3007, 0.5294, 0.7567], ["Be", 0.8754, 0.7888, 0.9274], ["O", 0.3184, 0.9789, 0.8179], ["O", 0.2041, 0.732, 0.7441], ["Be", 0.3573, 0.2291, 0.8314], ["Be", 0.6585, 0.0507, 0.509], ["Be", 0.5118, 0.3547, 0.6081], ["Si", 0.3529, 0.5074, 0.7079], ["O", 0.325, 0.7954, 0.6573], ["O", 0.542, 0.7504, 0.948], ["O", 0.1098, 0.0182, 0.7836], ["O", 0.5237, 0.83, 0.702], ["O", 0.7001, 0.0133, 0.9537], ["N", 0.743, 0.8628, 0.7468], ["N", 0.1672, 0.2644, 0.9007], ["Si", 0.4543, 0.7439, 0.6694], ["Be", 0.0465, 0.24, 0.6459], ["O", 0.1845, 0.9431, 0.7145], ["Si", 0.6616, 0.1483, 0.7294], ["N", 0.878, 0.8622, 0.9746], ["Be", 0.4495, 0.7315, 0.5762], ["Si", 0.8334, 0.3605, 0.5435], ["O", 0.9795, 0.56, 0.628], ["Be", 0.874, 0.5591, 0.7353], ["O", 0.6831, 0.588, 0.9725], ["O", 0.7433, 0.2423, 0.9556], ["Si", 0.8299, 0.335, 0.9323], ["O", 0.8675, 0.6516, 0.7001], ["Si", 0.6579, 0.1403, 0.9364], ["Si", 0.7009, 0.5334, 0.5892], ["O", 0.9856, 0.8277, 0.5065], ["O", 0.9345, 0.8783, 0.8863], ["O", 0.171, 0.6968, 0.6048], ["O", 0.7459, 0.7547, 0.9137], ["N", 0.0044, 0.0651, 0.5022], ["O", 0.5368, 0.202, 0.7448], ["Si", 0.4481, 0.845, 0.9252], ["Be", 0.6124, 0.5161, 0.7938], ["Be", 0.3107, 0.8453, 0.8137], ["Si", 0.8467, 0.3437, 0.6997], ["N", 0.2187, 0.1766, 0.7294], ["Si", 0.0545, 0.2014, 0.9265], ["O", 0.3943, 0.1537, 0.6667], ["Be", 0.4824, 0.4127, 0.8315], ["O", 0.3964, 0.7428, 0.7949], ["Si", 0.2941, 0.9745, 0.5733], ["Be", 0.6117, 0.0147, 0.8663], ["N", 0.5276, 0.7327, 0.6233], ["Be", 0.4711, 0.1136, 0.5381], ["Si", 0.2996, 0.2276, 0.9206], ["O", 0.8834, 0.3982, 0.9773], ["O", 0.7693, 0.4266, 0.9032], ["Si", 0.1969, 0.0492, 0.8223], ["O", 0.9901, 0.832, 0.7425], ["O", 0.5202, 0.4337, 0.4977], ["O", 0.5679, 0.2253, 0.615], ["O", 0.4161, 0.3799, 0.7139], ["O", 0.5786, 0.3678, 0.8599], ["O", 0.0249, 0.6217, 0.4685], ["Si", 0.2728, 0.1993, 0.6835], ["N", 0.4029, 0.2105, 0.8811], ["O", 0.1954, 0.7203, 0.506], ["Be", 0.8632, 0.7589, 0.7351], ["O", 0.1086, 0.0188, 0.8592], ["O", 0.6735, 0.5863, 0.5433], ["Be", 0.0455, 0.9977, 0.6135], ["O", 0.6292, 0.6657, 0.7854], ["O", 0.0779, 0.234, 0.9751], ["N", 0.3706, 0.3669, 0.5983], ["O", 0.7377, 0.2501, 0.7064], ["N", 0.3923, 0.8815, 0.9737], ["O", 0.7214, 0.8374, 0.6641], ["O", 0.0328, 0.0582, 0.9303], ["O", 0.5325, 0.1705, 0.9608], ["Be", 0.6626, 0.7143, 0.5238], ["O", 0.747, 0.6333, 0.6235], ["O", 0.7872, 0.2493, 0.5708], ["O", 0.4868, 0.5458, 0.8221], ["O", 0.0212, 0.6289, 0.5508], ["O", 0.8314, 0.436, 0.6604], ["O", 0.9873, 0.0582, 0.7279], ["O", 0.7512, 0.7576, 0.4914], ["Be", 0.3327, 0.489, 0.5753], ["N", 0.9799, 0.6825, 0.9447], ["O", 0.7242, 0.8304, 0.5846], ["O", 0.1953, 0.4256, 0.8324], ["O", 0.2238, 0.1909, 0.8245], ["O", 0.3563, 0.7675, 0.8986], ["O", 0.2687, 0.494, 0.6672], ["N", 0.3656, 0.8509, 0.5594], ["Si", 0.672, 0.762, 0.6254], ["O", 0.3423, 0.3281, 0.9642], ["N", 0.3081, 0.0876, 0.9397], ["O", 0.3696, 0.6105, 0.5642], ["O", 0.2087, 0.0096, 0.5339], ["Be", 0.6975, 0.4342, 0.8643], ["O", 0.7312, 0.0556, 0.608], ["O", 0.9954, 0.3211, 0.6091], ["O", 0.6123, 0.1349, 0.5443], ["N", 0.1885, 0.2756, 0.6508], ["O", 0.9537, 0.2561, 0.6857], ["O", 0.6003, 0.4514, 0.605], ["Si", 0.2207, 0.7624, 0.8838], ["O", 0.7892, 0.9799, 0.5289], ["N", 0.1665, 0.4627, 0.5871], ["Si", 0.1181, 0.8167, 0.7195], ["Be", 0.9747, 0.9577, 0.7659], ["O", 0.8654, 0.6459, 0.7729], ["O", 0.4057, 0.2283, 0.5231], ["O", 0.9743, 0.3592, 0.533], ["O", 0.1862, 0.9325, 0.611], ["O", 0.1533, 0.5219, 0.9627], ["O", 0.5367, 0.7573, 0.5302], ["Be", 0.4456, 0.1446, 0.6235], ["O", 0.0951, 0.7865, 0.6706], ["O", 0.3551, 0.3623, 0.4576], ["Be", 0.6679, 0.6905, 0.9437], ["O", 0.6386, 0.0345, 0.6996], ["Be", 0.6927, 0.7678, 0.871], ["O", 0.0264, 0.4854, 0.892], ["Be", 0.4316, 0.3296, 0.4961], ["Be", 0.1747, 0.2973, 0.8516], ["Si", 0.9419, 0.9509, 0.5277], ["O", 0.8854, 0.9484, 0.8044], ["Be", 0.9641, 0.1201, 0.6865], ["O", 0.7273, 0.5212, 0.8269], ["Be", 0.5465, 0.244, 0.876], ["O", 0.9319, 0.2578, 0.9109], ["O", 0.5951, 0.421, 0.7634], ["Si", 0.0539, 0.952, 0.8981], ["N", 0.5129, 0.9929, 0.5023], ["O", 0.0262, 0.0935, 0.6454], ["Be", 0.4197, 0.0757, 0.906], ["O", 0.3554, 0.6058, 0.4818], ["N", 0.3812, 0.0927, 0.583], ["N", 0.172, 0.2348, 0.5514], ["O", 0.4934, 0.9579, 0.8976], ["O", 0.4312, 0.624, 0.6984], ["O", 0.2071, 0.7862, 0.8357]]}, "definitions": "The barrier for holes is the channel's valence edge less the insulator's, and that for electrons is the insulator's conduction edge less the channel's. By our own rule, the glass's valence edge passes over one filled level for every 20 anions, which in oxides usually puts it 0.2 to 0.7 eV under the highest, and with nitrogen can put it further. Its conduction edge passes over up to as many empty levels that are spread over fewer than ten atoms.", "notes_on_the_results": {"why_null": "Most of this design's stacks have no gap, so charge can cross their interfaces and pin the line-up. The mean barriers are left null, as are those of each stack with no gap."}, "run_times": ["r²SCAN and HSE06 on the channel's crystal in our DFT code (8 atoms): 44 s on 16 vCPUs (Intel Xeon).", "melt, quench and vibrations of the glass with PET-MAD, 6 runs (132 atoms): 3,693 to 4,147 s each on 4 vCPUs (AMD EPYC).", "r²SCAN relaxation of the glass in our DFT code, 6 runs (132 atoms): 195 to 330 s each on 16 vCPUs (AMD EPYC, Intel Xeon).", "levels of the glass in our DFT code, once with HSE06 and twice with dielectric-dependent PBE0, 6 runs (132 atoms): 140 to 276 s each on 16 vCPUs (AMD EPYC, Intel Xeon).", "melt and quench of the insulator on the channel with PET-MAD, 10 runs (268 atoms): 1,279 to 1,551 s each on 16 vCPUs (AMD EPYC).", "r²SCAN relaxation of the stack in our DFT code, 10 runs (268 atoms): 266 to 785 s each on 16 vCPUs (AMD EPYC, Intel Xeon)."]}